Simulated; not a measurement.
{"formula": "Ca8Ag2Si", "space_group": "Cm", "property": "Bader charges", "method": {"name": "r²SCAN, with Bader's analysis of the density", "program": "our DFT code", "known_error": "In our tests on over 100 crystals, our DFT code's and VASP's mean charges of an element differed by 0.01 e in the median, and by about 0.3 e at most, in perchlorates, where our DFT code's match a calculation with all the electrons."}, "notes": ["Sites are numbered by element in the order of the structure's list, and are given only where an element's atoms differ by 0.05 e or more.", "A Bader charge is not an oxidation state: in a salt it's usually smaller, and in an alloy it also counts how the atoms share the space.", "Our own script averages the atoms' charges, and gives any maximum of the density on a bond between two like atoms of a non-metal or metalloid to those atoms."], "caution": "Some of these results are doubtful; see the notes after them.", "values": {"mean_charges_e": null}, "structure": {"cell": {"a": 8.853, "b": 13.621, "c": 6.659, "beta": 112.43}, "sites": [["Ca", "2a", 0, 0, 0], ["Ca", "2a", 0.3043, 0, 0.6296], ["Ca", "4b", 0.1347, 0.3028, 0.788], ["Ca", "4b", 0.3637, 0.3738, 0.3961], ["Ca", "4b", 0.4339, 0.1318, 0.1737], ["Ag", "4b", 0.1751, 0.1876, 0.3532], ["Si", "2a", 0.6465, 0, 0.0173]], "relaxed_in": "r²SCAN", "starting_structure": "a calculated one from the Alexandria database"}, "ground_state": {"method": "r²SCAN", "program": "our DFT code", "energy_above_hull_meV_per_atom": 100, "magnetic_order": "ferromagnetic"}, "notes_on_the_results": {"notes": ["A run for this analysis departs from the ground state's: a moment differs by 0.41 μB. So one of the two isn't converged, or they are in different states. For that reason its figures, which follow, don't count as the crystal's values.", "Bader charges, in e, as each element's mean: Ca +1.13, Ag −2.91 and Si −2.84.", "The density has maxima away from the nuclei, whose 0.35 electrons per formula unit belong to no atom.", "Where an element's atoms differ, their charges by site are: Ca1 +1.19, Ca2 +1.25, Ca3 +1.20, Ca4 +1.01 and Ca5 +1.08.", "The atoms' regions have mean volumes, in Å³, of: Ca 21.8, Ag 66.5 and Si 55.9. They leave out 2% of the cell, where the density is under 0.001 electrons per bohr³ or belongs to no atom.", "The remaining notes are on the crystal's structure and ground state.", "DFT often gives a metal weak moments that the real one lacks, so this one's may not be real."]}, "run_times": {"this_property": ["Our DFT code, r²SCAN single point with Bader charges (11 atoms, 240 k-points, spin-polarised): 5.1 min on 16 vCPUs (AMD EPYC)."]}}